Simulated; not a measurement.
{"material": "amorphous SiO₂/largely crystalline HfO₂ with an oxide layer of 50% Ce and 50% Gd, at 10.9×10¹⁴ cations/cm²", "family": "thinner and thicker dipole layers between amorphous silica and largely crystalline hafnia", "design": {"dopant": "Ce", "codopant": "Gd", "share": 50, "cations": 12}, "added_cations_1e14_per_cm2": {"Ce": 5.44, "Gd": 5.44}, "method": "Learned potentials made this structure. NEP89 quenched the two films, and PET-MAD relaxed them, and then, with every mass set to 25 u, melted the middle of the stack at 5000 K, held it at 3200 K for 4.5 ps, cooled it to 1400 K in 9 ps and then to 100 K, and relaxed it. r²SCAN in VASP at 420 eV (PAW, Γ point, dipole correction) then relaxed it for up to 12 steps, towards 0.12 eV/Å. Atoms tagged 0 stayed where the potentials put them, and those tagged 2 moved as one body. A threshold shift is the vacuum step of a blank, which is the same stack with a layer of HfO₂, less this stack's. The learned potential is poor for open 4f shells, so it melted Y in place of Gd, and only the DFT relaxation tells the two apart. There Gd is trivalent, with its 4f electrons held in the core, so their levels are left out of the gap. Our DFT code has no PAW file of Eu, Gd or Yb with 4f in the core, so VASP calculated these cells. The undoped ones are our DFT code's. The blank's layer has as many cations as this one. What HSE06 adds to the blank is taken from a blank with eight. No cell was tested for whether bonds still join the silica to the hafnia.", "check_against_measurements": "At this dose the method failed its check. With La, Al and Y, mean shifts from the blank were 0.37 V off, where predicting no shift gives 0.29, though the three came out in the measured order. From the stack with no layer, which wasn't the check's zero, they were 0.20 V off. The measured values were interpolated or scaled from other doses, and the other elements and quantities are unchecked at this one. No measured shift was compared for Ce. Measured with Gd alone, in other stacks: about −0.35 V from a cap of unknown dose, though +0.11 V without the gate's silicon overlayer (Caraveo-Frescas et al., Applied Physics Letters, 2012).", "limits": "There is no silicon channel, gate metal or fixed charge, and the layer was put at the interface by hand. The potentials have no explicit long-range electrostatics. PET-MAD's energies favour large dipoles more than r²SCAN's do, so it probably exaggerates differences between layers. The slab's free faces can set its gap. The melt's height is fixed by an assumed volume for each oxide, which the added thickness mostly repeats.", "note": "This is one small glass. Its step scatters from glass to glass by 0.6 to 1.2 V, depending on the layer, so only the mean of many is a prediction. A state's shares are of its weight inside VASP's PAW spheres, and another division would give other shares.", "zero_of_the_shifts": "The blank only adds HfO₂ to HfO₂, which should shift nothing, yet its vacuum step lies 0.41 ± 0.05 V from that of the stack with no layer, for an unknown cause. So the zero of these shifts is unsure by about that much, and those from the blank were mostly more negative than the measured ones.", "threshold_shift_of_all_cells_V": {"mean": -0.702, "standard_error": 0.07, "cells": 125, "mean_from_the_stack_with_no_layer": -0.285}, "r2SCAN": {"vacuum_step_hafnia_less_silica_eV": -0.588, "slab_gap_eV": 1.394, "highest_filled_state_shares": {"Si": 0.0, "O": 0.93, "Hf": 0.06, "Gd": 0.0, "Ce": 0.02}, "lowest_empty_state_shares": {"Si": 0.0, "O": 0.01, "Hf": 0.0, "Gd": 0.0, "Ce": 0.99}, "threshold_shift_V": -1.256, "largest_force_left_eV_per_angstrom": 0.14, "dopants": {"Ce": {"effective_coordination_number": 4.69, "oxygen_bond_angstrom": 2.222, "share_of_its_oxygens_on_Si": 0.25, "share_of_its_oxygens_on_Hf": 0.5}, "Gd": {"effective_coordination_number": 5.57, "oxygen_bond_angstrom": 2.327, "share_of_its_oxygens_on_Si": 0.48, "share_of_its_oxygens_on_Hf": 0.32}}, "Si_O_Si_bridges": 41, "oxygens_on_one_Si": 14, "O_O_bonds": 0}, "structure_from_the_learned_potentials": {"cell_angstrom": [10.5, 10.5, 31.0], "elements": "Si O O O O Si O Si O O O O O O O O Si O O O O Si Si O Si Si Si Si O O O O O O O O O Si O O O Si Si O O O Si O Si Si Si Si O O Si O O O O O O O Si Si O O Si Si O Si O O Hf O O O Hf O O Hf O Hf Hf Hf O O O Hf Hf Hf O O O O O O O O O O O Hf O Hf Hf O O O Hf Hf O Hf O Hf O O O O O Hf Hf O O O O O Hf O O O O Hf Hf O Hf O O O O O O O Hf Hf Gd O O O O Ce O O O O O O O Gd Ce Ce O Ce O Ce Gd O O O O Gd Ce Gd Gd O O O O", "tags": "111110011001101000000000011101110111111111001001100110110110101100000001212111111121211212121212122122221121111111212222212221112212211122221222111111111111111111111111111111111", "positions_angstrom": [[2.817, 0.724, 10.891], [3.354, 3.056, 14.648], [10.094, 0.221, 11.704], [2.628, 6.975, 12.044], [4.272, 0.057, 10.539], [8.188, 0.898, 6.863], [1.486, 5.811, 5.214], [4.7, 2.555, 13.941], [9.648, 10.228, 15.166], [5.612, 6.841, 7.211], [10.018, 4.666, 8.474], [4.742, 4.264, 10.343], [0.412, 5.541, 12.419], [2.063, 1.444, 7.834], [8.821, 8.892, 10.378], [3.98, 1.221, 5.886], [5.26, 0.381, 6.456], [0.76, 6.857, 7.53], [5.217, 0.581, 8.057], [10.128, 4.132, 5.967], [8.543, 2.496, 7.19], [6.962, 6.324, 8.009], [1.515, 7.2, 6.123], [6.756, 0.891, 6.051], [4.861, 9.972, 9.165], [4.086, 6.883, 12.919], [9.36, 1.398, 10.805], [9.332, 2.682, 13.229], [9.312, 0.175, 5.889], [3.55, 1.308, 19.858], [6.877, 4.682, 11.94], [3.963, 5.859, 14.155], [3.102, 7.544, 6.337], [8.904, 7.792, 15.19], [8.658, 4.108, 13.764], [0.034, 8.257, 12.472], [6.271, 9.379, 9.784], [1.713, 5.68, 11.491], [1.788, 10.423, 9.922], [10.223, 1.484, 9.405], [6.579, 5.724, 9.474], [7.06, 4.583, 13.555], [1.259, 4.335, 5.928], [4.125, 8.691, 8.472], [1.475, 5.751, 9.872], [7.865, 5.227, 7.144], [2.407, 1.551, 6.204], [8.221, 9.278, 12.938], [8.464, 9.253, 14.638], [0.943, 5.465, 8.351], [9.067, 4.085, 7.223], [7.759, 9.146, 9.176], [0.248, 2.423, 13.919], [0.387, 9.993, 7.753], [9.467, 9.227, 11.819], [2.883, 2.271, 10.385], [1.448, 0.438, 5.508], [9.562, 2.782, 11.627], [5.154, 6.534, 11.723], [7.754, 7.709, 8.442], [7.79, 1.048, 10.843], [8.077, 10.421, 8.208], [5.854, 5.334, 10.857], [3.697, 3.392, 11.204], [0.643, 8.482, 5.571], [5.111, 9.277, 6.132], [0.287, 9.986, 6.13], [4.492, 8.036, 7.015], [2.027, 2.975, 5.47], [0.948, 0.635, 8.755], [1.867, 4.512, 7.431], [4.59, 2.576, 12.297], [8.482, 9.731, 24.247], [8.409, 6.288, 22.18], [4.602, 9.724, 25.733], [4.854, 5.153, 17.01], [4.804, 0.681, 21.463], [1.195, 0.35, 17.322], [1.183, 4.425, 21.286], [10.064, 0.972, 18.505], [7.014, 9.914, 14.997], [7.411, 8.007, 21.6], [0.648, 0.97, 25.344], [6.467, 9.64, 18.448], [7.367, 0.982, 23.964], [3.438, 4.478, 19.97], [3.315, 6.195, 22.057], [5.899, 0.977, 25.358], [1.906, 6.022, 20.194], [3.24, 6.215, 24.253], [6.104, 3.836, 20.271], [1.793, 9.717, 25.772], [5.931, 9.37, 21.96], [4.602, 6.219, 25.735], [2.841, 7.784, 20.023], [1.794, 6.215, 25.772], [0.912, 5.537, 18.505], [7.047, 6.231, 25.786], [1.797, 2.716, 25.771], [9.214, 1.044, 20.363], [4.652, 4.475, 23.77], [0.65, 7.968, 25.349], [4.648, 0.972, 23.772], [0.649, 4.468, 25.348], [9.493, 6.863, 18.982], [1.306, 7.284, 14.822], [4.605, 2.727, 25.727], [5.121, 1.022, 14.253], [9.74, 4.84, 21.632], [4.276, 8.05, 21.509], [0.069, 6.727, 20.729], [7.814, 2.601, 20.242], [0.711, 4.606, 15.911], [2.148, 2.753, 20.466], [9.895, 0.982, 23.76], [1.115, 1.794, 21.764], [9.899, 7.976, 23.765], [4.652, 7.967, 23.775], [9.852, 9.731, 25.718], [5.899, 4.477, 25.36], [8.485, 6.231, 24.253], [5.766, 6.628, 21.37], [7.37, 7.979, 23.967], [7.048, 2.729, 25.78], [7.045, 9.729, 25.777], [3.019, 8.689, 17.003], [4.78, 4.659, 21.525], [8.664, 9.51, 22.146], [2.121, 0.968, 23.956], [9.853, 6.226, 25.726], [8.588, 3.135, 22.029], [8.483, 2.732, 24.249], [3.238, 9.718, 24.255], [3.876, 2.73, 22.008], [10.109, 4.04, 17.79], [6.34, 2.715, 16.873], [9.897, 4.479, 23.764], [2.126, 7.966, 23.963], [7.37, 4.484, 23.969], [2.122, 4.467, 23.958], [2.648, 4.407, 11.856], [9.855, 2.727, 25.72], [5.901, 7.975, 25.362], [3.238, 2.719, 24.25], [7.929, 1.415, 16.069], [4.204, 8.399, 13.528], [8.589, 2.631, 18.388], [7.837, 8.006, 19.61], [3.31, 9.817, 22.079], [0.113, 0.011, 21.708], [8.773, 5.677, 17.371], [10.453, 8.224, 18.085], [6.124, 8.256, 17.073], [9.101, 4.646, 19.766], [8.151, 1.648, 13.691], [2.49, 0.462, 12.396], [4.887, 9.306, 19.794], [6.674, 0.456, 12.605], [2.988, 5.044, 15.974], [1.478, 1.758, 15.493], [6.359, 1.145, 20.225], [4.886, 2.967, 18.156], [8.222, 0.039, 17.816], [2.892, 9.763, 18.743], [6.761, 6.256, 16.511], [0.907, 10.313, 19.766], [10.038, 2.228, 16.59], [7.04, 5.922, 14.416], [6.026, 3.5, 14.183], [4.638, 9.616, 15.583], [10.18, 6.078, 14.342], [0.738, 8.912, 16.245], [1.999, 9.029, 13.138], [0.727, 2.695, 18.985], [5.073, 0.24, 17.478], [2.262, 10.244, 14.969], [2.986, 3.166, 17.205]]}, "structure_after_r2SCAN": {"cell_angstrom": [10.5, 10.5, 31.0], "elements": "Si O O O O Si O Si O O O O O O O O Si O O O O Si Si O Si Si Si Si O O O O O O O O O Si O O O Si Si O O O Si O Si Si Si Si O O Si O O O O O O O Si Si O O Si Si O Si O O Hf O O O Hf O O Hf O Hf Hf Hf O O O Hf Hf Hf O O O O O O O O O O O Hf O Hf Hf O O O Hf Hf O Hf O Hf O O O O O Hf Hf O O O O O Hf O O O O Hf Hf O Hf O O O O O O O Hf Hf Gd O O O O Ce O O O O O O O Gd Ce Ce O Ce O Ce Gd O O O O Gd Ce Gd Gd O O O O", "tags": "111110011001101000000000011101110111111111001001100110110110101100000001212111111121211212121212122122221121111111212222212221112212211122221222111111111111111111111111111111111", "positions_angstrom": [[2.853, 0.87, 10.821], [3.186, 3.279, 14.495], [10.071, 0.261, 11.681], [2.531, 7.046, 12.004], [4.298, 0.143, 10.519], [8.188, 0.898, 6.863], [1.486, 5.811, 5.214], [4.581, 2.783, 13.891], [9.469, 10.436, 14.999], [5.612, 6.841, 7.211], [10.018, 4.666, 8.474], [4.602, 4.445, 10.278], [0.28, 5.628, 12.321], [2.063, 1.444, 7.834], [8.85, 8.904, 10.327], [3.98, 1.221, 5.886], [5.26, 0.381, 6.456], [0.76, 6.857, 7.53], [5.217, 0.581, 8.057], [10.128, 4.132, 5.967], [8.543, 2.496, 7.19], [6.962, 6.324, 8.009], [1.515, 7.2, 6.123], [6.756, 0.891, 6.051], [4.861, 9.972, 9.165], [4.015, 7.071, 12.823], [9.302, 1.419, 10.756], [9.144, 2.771, 13.13], [9.312, 0.175, 5.889], [3.182, 1.507, 19.603], [6.746, 4.783, 11.875], [4.003, 6.124, 14.122], [3.102, 7.544, 6.337], [8.872, 8.0, 15.051], [8.522, 4.216, 13.664], [-0.109, 8.315, 12.524], [6.259, 9.365, 9.786], [1.63, 5.737, 11.477], [1.818, 10.468, 9.936], [10.221, 1.488, 9.387], [6.564, 5.74, 9.454], [6.958, 4.758, 13.477], [1.259, 4.335, 5.928], [4.125, 8.691, 8.472], [1.482, 5.779, 9.848], [7.865, 5.227, 7.144], [2.407, 1.551, 6.204], [8.072, 9.386, 12.819], [8.306, 9.432, 14.514], [0.943, 5.465, 8.351], [9.067, 4.085, 7.223], [7.752, 9.147, 9.166], [0.083, 2.527, 13.773], [0.387, 9.993, 7.753], [9.37, 9.292, 11.797], [2.91, 2.387, 10.258], [1.448, 0.438, 5.508], [9.4, 2.841, 11.524], [5.079, 6.712, 11.618], [7.754, 7.709, 8.442], [7.751, 1.003, 10.757], [8.077, 10.421, 8.208], [5.748, 5.466, 10.801], [3.629, 3.518, 11.155], [0.643, 8.482, 5.571], [5.111, 9.277, 6.132], [0.287, 9.986, 6.13], [4.492, 8.036, 7.015], [2.027, 2.975, 5.47], [0.948, 0.635, 8.755], [1.867, 4.512, 7.431], [4.569, 2.721, 12.232], [8.084, 9.937, 23.969], [8.022, 6.47, 21.91], [4.203, 9.93, 25.455], [4.305, 5.383, 16.954], [4.44, 0.877, 21.237], [0.878, 0.488, 17.128], [0.79, 4.596, 21.034], [9.688, 1.117, 18.256], [6.814, 10.003, 14.822], [7.027, 8.18, 21.372], [0.249, 1.175, 25.066], [6.202, 9.718, 18.259], [6.969, 1.188, 23.686], [3.044, 4.655, 19.719], [2.921, 6.385, 21.791], [5.501, 1.183, 25.08], [1.523, 6.189, 19.975], [2.841, 6.421, 23.975], [5.712, 4.037, 20.045], [1.394, 9.923, 25.494], [5.543, 9.563, 21.689], [4.204, 6.424, 25.457], [2.429, 7.968, 19.813], [1.396, 6.42, 25.494], [0.499, 5.695, 18.305], [6.649, 6.436, 25.508], [1.399, 2.922, 25.493], [8.824, 1.252, 20.101], [4.254, 4.68, 23.492], [0.252, 8.173, 25.07], [4.25, 1.178, 23.494], [0.251, 4.673, 25.069], [9.154, 7.014, 18.74], [1.213, 7.164, 14.818], [4.206, 2.932, 25.449], [5.066, 1.29, 14.297], [9.357, 5.016, 21.399], [3.903, 8.242, 21.256], [-0.315, 6.875, 20.496], [7.46, 2.82, 20.002], [0.35, 4.712, 15.74], [1.761, 2.947, 20.236], [9.496, 1.187, 23.482], [0.734, 1.987, 21.511], [9.501, 8.182, 23.487], [4.254, 8.172, 23.497], [9.454, 9.936, 25.44], [5.5, 4.683, 25.082], [8.087, 6.436, 23.975], [5.373, 6.824, 21.12], [6.972, 8.184, 23.689], [6.649, 2.934, 25.502], [6.646, 9.934, 25.499], [2.773, 8.9, 16.877], [4.382, 4.862, 21.279], [8.244, 9.708, 21.88], [1.723, 1.173, 23.678], [9.455, 6.431, 25.448], [8.199, 3.31, 21.793], [8.085, 2.937, 23.971], [2.84, 9.924, 23.976], [3.468, 2.941, 21.748], [9.725, 4.163, 17.58], [6.017, 3.248, 16.777], [9.498, 4.685, 23.486], [1.727, 8.172, 23.685], [6.971, 4.69, 23.691], [1.723, 4.672, 23.68], [2.543, 4.451, 11.87], [9.457, 2.933, 25.442], [5.502, 8.18, 25.084], [2.839, 2.924, 23.971], [7.383, 1.622, 15.962], [4.098, 8.636, 13.3], [8.2, 2.755, 18.12], [7.486, 8.186, 19.388], [2.939, 10.018, 21.788], [-0.304, 0.21, 21.478], [8.398, 5.816, 17.183], [10.146, 8.376, 17.903], [5.813, 8.352, 16.882], [8.712, 4.732, 19.551], [7.911, 1.786, 13.55], [2.542, 0.723, 12.342], [4.534, 9.466, 19.517], [6.44, 0.522, 12.469], [2.625, 5.209, 15.756], [1.203, 1.887, 15.42], [5.966, 1.404, 20.021], [4.496, 3.074, 18.038], [7.917, 0.143, 17.611], [2.469, 9.921, 18.627], [6.309, 6.241, 16.365], [0.484, 10.469, 19.529], [9.681, 2.358, 16.383], [7.047, 6.133, 14.281], [5.87, 3.778, 14.171], [4.418, 9.755, 15.457], [9.93, 6.201, 14.215], [0.481, 8.994, 16.024], [1.884, 9.265, 12.925], [0.354, 2.849, 18.749], [5.055, 0.515, 17.217], [2.054, 10.351, 14.808], [2.613, 3.206, 16.984]]}, "run_times": ["melt and quench of 2 cells with the learned potential PET-MAD, 64 runs (177 atoms): 2,506 to 5,642 s each on 4 vCPUs (AMD EPYC, Intel Xeon).", "r²SCAN relaxation in VASP, 128 runs (177 atoms): 2,319 to 20,330 s each on 16 vCPUs (AMD EPYC, Intel Xeon).", "HSE06 single point in VASP, 4 runs (177 atoms): 1,984 to 5,320 s each on 16 vCPUs (AMD EPYC)."]}